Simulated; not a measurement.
{"formula": "EuAuCd", "space_group": "Pnma", "property": "magnetic ground state among collinear orders", "method": {"name": "r²SCAN", "program": "dft", "known_error": "On compounds whose moments are Eu's in our tests, it told rightly whether a magnet has a net moment or is an antiferromagnet in 40 of 65, gave a net moment to 25 of the 51 antiferromagnets, and gave moments to all 6 that have no magnetic order. Its competing phases and elements may have used any of our builds. Put on one zero, their energies agreed within 0.13 meV per atom in nine of ten, but about one magnetic run in fifty ended in another state."}, "notes": ["The moments are spins alone, and a site's is that within a sphere whose radius is about 0.4 of its atom's shortest bond.", "The values with spin–orbit coupling rest on a further run, with no atom moved and the spins started along c. All the others leave it out.", "r²SCAN puts Eu's filled 4f levels too high, which narrows the gap of a compound of divalent Eu or closes it, and its volume can be 5% too small.", "r²SCAN can choose the wrong magnetic order in a metal."], "caution": "Some of these results are doubtful; see the notes after them.", "values": {"magnetic_order": "antiferromagnetic", "kind_of_order_is_decided_in_this_method": true, "net_moment_μB_per_formula_unit": 0.0, "site_moments_μB": {"Eu": [6.84, -6.84]}, "with_spin_orbit": {"sizes_of_spin_moments_μB": {"Eu": 6.78}}, "without_it_on_the_same_k_points": {"sizes_of_spin_moments_μB": {"Eu": 6.84}}, "list_of_orders": [{"order": "the ground state's order (spins opposed in all of the Eu–Eu pairs at 3.94 Å, half at 3.99 Å and all at 4.48 Å)", "energy_meV_per_magnetic_atom": -5.3}, {"order": "spins opposed in half of the Eu–Eu pairs at 3.94 Å, half at 3.99 Å and all at 4.48 Å", "energy_meV_per_magnetic_atom": -0.8}, {"order": "parallel spins", "energy_meV_per_magnetic_atom": 0}, {"order": "spins opposed in none of the Eu–Eu pairs at 3.94 Å, half at 3.99 Å and all at 4.48 Å", "energy_meV_per_magnetic_atom": 1.4}]}, "structure": {"cell": {"a": 7.513, "b": 4.481, "c": 8.839}, "sites": [["Eu", "4c", 0.0408, 0.25, 0.1832], ["Au", "4c", 0.2554, 0.25, 0.8741], ["Cd", "4c", 0.1425, 0.25, 0.5604]], "relaxed_in": "r²SCAN", "starting_structure": "a measured one from the Crystallography Open Database"}, "ground_state": {"method": "r²SCAN", "program": "dft", "energy_above_hull_meV_per_atom": 0}, "notes_on_the_results": {"notes": ["By their coarse meshes of k-points, the list's energies can be several meV off.", "Spins are opposed in all of the Eu–Eu pairs at 3.94 Å and in half at 3.99 Å. The spins form (210) layers 1.0 to 1.9 Å apart, two up and two down.", "This is the lowest state found from 11 collinear starts. The list's distances and energies, per Eu, are from rougher runs with fewer k-points, on the structure relaxed from parallel spins. With the full k-points, and relaxed only where that promised a gain, this state lies 5.0 meV per Eu below parallel spins. Relaxing this order promised next to no gain, so its structure is the one to which the parallel start relaxed. The list leaves out further states, from +1.5 up.", "Spin–orbit coupling takes the ground state's density of states at the Fermi level from 0.70 to 0.87 per eV per atom. So large a change may come from a sharp peak, and is then unreliable."]}}